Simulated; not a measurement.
{"formula": "Sr2Ag2NiO2Se2", "space_group": "I4/mmm", "property": "magnetic ordering temperature, exchange couplings and magnons", "method": {"name": "r²SCAN fit to collinear orders' energies, with a classical Monte Carlo", "program": "The DFT code and UppASD 6.0.2", "known_error": "On insulators in our tests, it came within a quarter of the measured ordering temperature for 8 of 17, and was mostly too high."}, "notes": ["The couplings are from the energies of collinear orders, with the relaxed crystal held. 14 runs were made, in cells of up to 36 atoms. The k-meshes have 32 to 75 points.", "The Curie–Weiss temperature is much rougher than an ordering temperature, and can have the wrong sign where couplings compete.", "A coupling's neighbours are the number of such pairs that an atom of its first site has, on average.", "With the same couplings, quantum spins S would have mean-field and Curie–Weiss temperatures (S + 1)/S times as large as these classical ones.", "For Cr, Mn, Fe and Ni, r²SCAN's couplings are about 1.2 to 2.2 times too strong (judging by Alaei et al., arXiv:2504.15764). Classical spins order too low, which partly hides that in the temperature.", "The remaining notes are on the crystal's structure and ground state.", "r²SCAN can choose the wrong magnetic order, or give one to a crystal that really has none."], "caution": "Some of these results are doubtful; see the notes after them.", "values": {"neel_temperature_K": 185, "mean_field_temperature_K": 443, "curie_weiss_temperature_K": -391, "model_keeps_the_order": true, "magnon_bandwidth_meV": 136, "fastest_magnon_speed_km_per_s": 57, "mean_spins_with_what_they_induce_μB": {"Ni": 1.8}, "chief_couplings": [{"pair": "Ni–Ni", "distance_Å": 4.1, "neighbours": 4, "spins": "opposed", "J_meV": -28.6}, {"pair": "Ni–Ni", "distance_Å": 10.1, "neighbours": 8, "spins": "half opposed", "J_meV": 1.7}]}, "structure": {"cell": {"a": 4.102, "c": 19.357}, "sites": [["Ag", "4d", 0, 0.5, 0.25], ["Sr", "4e", 0, 0, 0.4187], ["Ni", "2a", 0, 0, 0], ["O", "4c", 0, 0.5, 0], ["Se", "4e", 0, 0, 0.1537]], "relaxed_in": "r²SCAN", "starting_structure": "a calculated one from the Open Quantum Materials Database"}, "ground_state": {"method": "r²SCAN", "program": "dft", "energy_above_hull_meV_per_atom": 22, "magnetic_order": "antiferromagnetic"}, "notes_on_the_results": {"notes": ["They are fitted to E = −Σ J e·e over pairs of unit vectors, so a positive J favours parallel spins. There are 4 couplings, out to 10.1 Å, which take in those of longer bonds. Of the couplings, 2 are too small to tell from none, and taken as none. The fit misses the energies by 2.6 meV per spin, where those energies span 120 meV per spin. So large a misfit could hide weak couplings that matter, so the results are rough.", "All of one atom's couplings add up to: Ni +115 meV. In such a sum each counts as positive where it favours this order. In the model, parallel spins lie 108 meV per spin above this order, with the structure held.", "In the model this order is stable against every small turn, so no spiral, canting or other order lies lower.", "In one direction its order has next to no stiffness, since its layers or chains are hardly coupled or since couplings cancel, and a lone layer or chain of such spins never quite orders. So the Monte Carlo's figure is only an estimate: the temperature at which the order spreads across the finite sample that was simulated, or across one of its layers. Whether and where the real crystal orders would depend on its anisotropy and on quantum fluctuations, which are left out.", "The magnons are from linear spin-wave theory without anisotropy. The long waves' speed in the slowest direction couldn't be settled.", "The remaining notes are on the crystal's structure and ground state.", "Without a U, the gap in r²SCAN of a compound with moments on an open d shell can be several times too narrow."]}, "run_times": {"this_property": ["r²SCAN single point, 4 runs (18 atoms, spin-polarised): from 20 s (50 k-points) to 30 s (75 k-points) on 4 vCPUs (AMD EPYC), summing to 96 s.", "r²SCAN single point, 10 runs (spin-polarised): from 13 s (18 atoms, 60 k-points) to 29 s (36 atoms, 45 k-points) on 16 vCPUs (AMD EPYC), summing to 3.7 min.", "UppASD, classical Heisenberg Monte Carlo temperature scan with the model's ground state and spin waves (2 spins and 12 couplings per cell, supercells of some thousands of spins): 70 s on 16 vCPUs (AMD EPYC).", "Together these used 84 vCPU-minutes."]}}